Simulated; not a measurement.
{"formula": "BaCu2S2", "space_group": "P-3m1", "property": "Bader charges", "method": {"name": "r²SCAN, with Bader's analysis of the density", "program": "our DFT code", "known_error": "In our tests on over 100 crystals, our DFT code's and VASP's mean charges of an element differed by 0.01 e in the median, and by about 0.3 e at most, in perchlorates, where our DFT code's match a calculation with all the electrons."}, "notes": ["A Bader charge is not an oxidation state: in a salt it's usually smaller, and in an alloy it also counts how the atoms share the space.", "Our own script averages the atoms' charges, and gives any maximum of the density on a bond between two like atoms of a non-metal or metalloid to those atoms.", "The remaining notes are on the crystal's structure and ground state.", "r²SCAN puts Cu's and Ag's filled d levels too high, so such a compound's gap is typically 0.6 to 1.1 eV too narrow, and can close."], "values": {"mean_charges_e": {"Ba": 1.34, "Cu": 0.47, "S": -1.14}, "mean_basin_volumes_Å3": {"Ba": 24.9, "Cu": 14.1, "S": 23.7}}, "structure": {"cell": {"a": 4.042, "c": 7.097}, "sites": [["Ba", "1a", 0, 0, 0], ["Cu", "2d", "1/3", "2/3", 0.3769], ["S", "2d", "1/3", "2/3", 0.7118]], "relaxed_in": "r²SCAN", "starting_structure": "a calculated one from the Open Quantum Materials Database"}, "ground_state": {"method": "r²SCAN", "program": "our DFT code", "energy_above_hull_meV_per_atom": 93, "magnetic_order": "none"}, "notes_on_the_results": {"notes": ["The remaining notes are on the crystal's structure and ground state.", "The crystal lies 93 meV per atom above another structure of this formula, one from our own calculations in space group P2_1/c.", "Another structure of this formula, a measured one (COD 1521193) in space group Pnma, lies 83 meV per atom below the crystal."]}, "run_times": {"this_property": ["Our DFT code, r²SCAN single point with Bader charges (5 atoms, 450 k-points): 12 s on 4 vCPUs (Intel Xeon)."]}}